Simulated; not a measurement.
{"material": "amorphous SiO₂/largely crystalline HfO₂ with an oxide layer of 75% Mg and 25% Ga", "family": "dipole layers between amorphous silica and largely crystalline hafnia", "design": {"dopant": "Ga", "codopant": "Mg", "share": 75}, "added_cations_1e14_per_cm2": {"Ga": 1.81, "Mg": 5.44}, "method": "Learned potentials made this structure. NEP89 quenched the two films, and PET-MAD relaxed them, and then, with every mass set to 25 u, melted the middle of the stack at 5000 K, held it at 3200 K for 4.5 ps, cooled it to 1400 K in 9 ps and then to 100 K, and relaxed it. r²SCAN at 500 eV (PAW, Γ point, dipole correction) then relaxed it for up to 12 steps, towards 0.12 eV/Å. Atoms tagged 0 stayed where the potentials put them, and those tagged 2 moved as one body. The undoped stacks' and crystalline oxides' values were calculated beforehand in the DFT code, with the same PAW files. A threshold shift is the vacuum step of a blank, which is the same stack with a layer of HfO₂, less this stack's.", "check_against_measurements": "This method missed its check: for six elements, differences between mean shifts were 0.32 V off, where 0.25 was allowed and predicting no change gives 0.44. That supports a large change's direction, and not its size. The other quantities are unchecked. No measured shift was compared for Ga.", "limits": "There is no silicon channel, gate metal or fixed charge, and the layer was put at the interface by hand. The potentials have no explicit long-range electrostatics. PET-MAD's energies favour large dipoles more than r²SCAN's do, so it probably exaggerates differences between layers. The slab's free faces can set its gap. The melt's height is fixed by an assumed volume for each oxide, which the added thickness mostly repeats.", "note": "This is one small glass. Its step scatters from glass to glass by 0.6 to 1.2 V, depending on the layer, so only the mean of many is a prediction. A state's shares are as the DFT code divides it among the atoms, and another division would give other shares.", "zero_of_the_shifts": "The blank only adds HfO₂ to HfO₂, which should shift nothing, yet its vacuum step lies 0.26 ± 0.05 V from that of the stack with no layer, for an unknown cause. So the zero of these shifts is unsure by about that much, and those from the blank were mostly more negative than the measured ones. This layer's mean shift is negative from the blank and positive from the stack with no layer, so the calculation doesn't show which way it moves a threshold.", "threshold_shift_of_all_cells_V": {"mean": -0.257, "standard_error": 0.077, "cells": 128, "mean_from_the_stack_with_no_layer": 0.007}, "r2SCAN": {"vacuum_step_hafnia_less_silica_eV": -0.758, "slab_gap_eV": 3.966, "highest_filled_state_shares": {"Si": 0.0, "O": 0.95, "Hf": 0.05, "Mg": 0.0, "Ga": 0.0}, "lowest_empty_state_shares": {"Si": 0.06, "O": 0.61, "Hf": 0.09, "Mg": 0.12, "Ga": 0.12}, "threshold_shift_V": -0.647, "largest_force_left_eV_per_angstrom": 0.068, "dopants": {"Ga": {"effective_coordination_number": 3.82, "oxygen_bond_angstrom": 1.831, "share_of_its_oxygens_on_Si": 0.83, "share_of_its_oxygens_on_Hf": 0.17}, "Mg": {"effective_coordination_number": 4.16, "oxygen_bond_angstrom": 2.002, "share_of_its_oxygens_on_Si": 0.3, "share_of_its_oxygens_on_Hf": 0.78}}, "Si_O_Si_bridges": 41, "oxygens_on_one_Si": 14, "O_O_bonds": 0}, "structure_from_the_learned_potentials": {"cell_angstrom": [10.5, 10.5, 28.0], "elements": "Si O Si O O Si Si O Si O O O O Si O Si O O O O Si O Si O O Si Si Si O O O O Si O O Si O O O Si O O O Si O Si O O O O O O O Si Si O O O O O O O Si Si Si O Si O O Si O O O Hf O O O Hf Hf O Hf O O O O O O O O O O Hf O O O Hf O O O Hf O O O O O Hf O O O Hf O Hf O Hf Hf O Hf O O O O O Hf Hf O Hf Hf O O O Hf O Hf Hf O O Hf O O O Hf O Hf Hf Mg Ga O Mg Mg O Ga O Mg O Mg O Mg O O O O", "tags": "00001100011011111111101000011110101011010100110101001100111000000000110012211121221212212221111111212211222122122122121112221111221221122122211111111111111111111", "positions_angstrom": [[4.75, 7.036, 8.554], [2.42, 5.132, 5.808], [0.911, 1.338, 6.073], [9.968, 1.146, 5.304], [8.421, 0.462, 11.997], [7.334, 5.662, 9.21], [4.015, 5.354, 6.186], [6.361, 6.863, 8.764], [9.177, 10.267, 5.737], [10.22, 8.101, 9.714], [5.639, 0.854, 11.818], [8.077, 5.046, 7.907], [2.125, 8.057, 12.026], [4.338, 0.834, 10.972], [6.518, 4.721, 10.253], [6.117, 9.394, 15.366], [3.187, 4.471, 10.099], [1.009, 10.179, 13.513], [4.543, 0.91, 9.35], [2.05, 8.812, 9.406], [1.814, 4.755, 9.286], [4.184, 5.686, 7.795], [3.01, 8.53, 10.677], [8.884, 2.545, 8.019], [4.571, 6.675, 5.398], [6.017, 2.934, 6.161], [1.333, 4.062, 6.402], [8.173, 0.227, 10.431], [7.02, 9.254, 13.984], [7.879, 9.124, 10.192], [3.561, 9.929, 11.217], [9.097, 10.41, 7.377], [0.583, 4.081, 11.917], [2.568, 8.235, 5.417], [3.384, 2.114, 11.354], [8.727, 3.839, 7.046], [2.975, 8.796, 14.537], [7.139, 1.097, 9.562], [7.56, 3.459, 5.956], [8.861, 7.874, 10.49], [10.188, 4.301, 6.408], [10.182, 2.779, 12.14], [1.618, 2.688, 5.567], [0.97, 7.788, 8.77], [1.54, 6.293, 8.883], [1.763, 8.698, 13.518], [4.386, 8.223, 7.494], [10.253, 5.067, 12.939], [6.209, 0.022, 7.413], [9.655, 0.667, 9.805], [0.701, 8.116, 7.235], [10.209, 9.089, 5.216], [0.6, 4.415, 10.327], [3.446, 3.72, 11.522], [6.171, 10.5, 5.783], [0.667, 1.459, 7.673], [8.443, 6.381, 10.126], [4.816, 4.289, 12.188], [4.096, 7.457, 10.027], [5.818, 1.536, 5.321], [7.659, 10.104, 5.207], [1.819, 3.884, 7.923], [4.148, 8.184, 5.871], [5.887, 1.155, 8.522], [1.2, 8.951, 5.931], [4.926, 4.071, 5.768], [9.696, 1.158, 8.263], [5.078, 9.391, 5.282], [6.162, 6.631, 12.242], [6.257, 5.028, 11.858], [1.77, 10.483, 5.943], [5.759, 2.565, 7.732], [4.118, 10.055, 17.55], [4.386, 2.443, 22.369], [0.386, 9.447, 20.78], [6.835, 1.97, 17.101], [2.131, 4.061, 12.444], [0.292, 2.437, 18.611], [7.052, 7.693, 21.266], [5.928, 4.413, 16.083], [4.389, 5.942, 22.368], [3.243, 0.694, 22.791], [1.804, 7.754, 19.165], [5.685, 7.691, 22.738], [1.268, 1.715, 16.843], [0.388, 5.945, 20.78], [5.637, 9.446, 20.782], [0.272, 6.184, 17.448], [0.434, 4.193, 22.735], [8.162, 2.443, 20.977], [8.165, 5.943, 20.975], [5.777, 5.953, 18.703], [4.035, 5.052, 18.374], [6.924, 7.664, 19.218], [4.605, 7.606, 18.131], [5.678, 9.309, 18.634], [9.787, 0.532, 18.913], [1.807, 0.78, 19.132], [8.493, 4.193, 22.788], [9.269, 6.287, 18.744], [5.634, 2.444, 20.782], [3.245, 7.694, 22.79], [2.827, 6.343, 16.492], [9.454, 4.194, 18.732], [0.383, 2.442, 20.778], [9.638, 2.442, 22.365], [3.242, 4.194, 22.793], [7.118, 2.241, 14.128], [5.684, 4.192, 22.738], [9.641, 9.442, 22.369], [6.978, 0.32, 19.125], [9.638, 5.942, 22.366], [0.436, 0.694, 22.737], [8.747, 3.322, 13.792], [1.801, 4.193, 21.264], [2.915, 9.444, 20.978], [0.483, 0.52, 15.475], [5.637, 5.943, 20.781], [0.628, 7.716, 14.279], [9.613, 8.258, 18.325], [1.6, 4.062, 19.05], [8.495, 0.695, 22.793], [4.388, 9.443, 22.367], [7.051, 0.693, 21.267], [6.797, 4.242, 19.124], [0.656, 9.513, 18.708], [2.136, 5.909, 18.367], [1.478, 9.207, 16.793], [2.912, 2.444, 20.98], [2.916, 5.942, 20.978], [5.683, 2.3, 15.589], [5.685, 0.695, 22.74], [1.801, 0.692, 21.263], [3.434, 8.307, 16.452], [7.476, 4.467, 12.731], [8.163, 9.444, 20.984], [1.803, 7.693, 21.264], [3.875, 2.627, 16.328], [8.494, 7.69, 22.792], [0.436, 7.694, 22.736], [7.051, 4.193, 21.264], [9.895, 1.668, 14.369], [8.268, 0.462, 17.584], [7.921, 3.741, 17.448], [10.261, 0.888, 12.502], [7.316, 7.676, 13.135], [5.449, 0.34, 15.042], [3.988, 4.582, 16.484], [6.834, 0.568, 13.176], [9.531, 9.958, 16.217], [9.872, 6.744, 13.418], [7.73, 5.947, 17.458], [10.388, 7.942, 16.314], [9.001, 7.854, 12.138], [7.279, 5.737, 15.514], [8.6, 4.247, 15.52], [3.082, 1.264, 17.562], [9.264, 2.215, 17.223], [6.874, 9.533, 16.834], [5.272, 8.039, 15.526], [8.372, 6.917, 14.483]]}, "structure_after_r2SCAN": {"cell_angstrom": [10.5, 10.5, 28.0], "elements": "Si O Si O O Si Si O Si O O O O Si O Si O O O O Si O Si O O Si Si Si O O O O Si O O Si O O O Si O O O Si O Si O O O O O O O Si Si O O O O O O O Si Si Si O Si O O Si O O O Hf O O O Hf Hf O Hf O O O O O O O O O O Hf O O O Hf O O O Hf O O O O O Hf O O O Hf O Hf O Hf Hf O Hf O O O O O Hf Hf O Hf Hf O O O Hf O Hf Hf O O Hf O O O Hf O Hf Hf Mg Ga O Mg Mg O Ga O Mg O Mg O Mg O O O O", "tags": "00001100011011111111101000011110101011010100110101001100111000000000110012211121221212212221111111212211222122122122121112221111221221122122211111111111111111111", "positions_angstrom": [[4.75, 7.036, 8.554], [2.42, 5.132, 5.808], [0.911, 1.338, 6.073], [9.968, 1.146, 5.304], [8.468, 0.508, 11.994], [7.334, 5.655, 9.2], [4.015, 5.354, 6.186], [6.361, 6.863, 8.764], [9.177, 10.267, 5.737], [10.211, 8.128, 9.686], [5.702, 0.516, 11.746], [8.077, 5.046, 7.907], [2.161, 7.867, 11.964], [4.372, 0.704, 10.959], [6.552, 4.642, 10.191], [6.386, 8.984, 15.299], [3.214, 4.413, 10.08], [1.149, 9.866, 13.587], [4.552, 0.834, 9.337], [2.071, 8.785, 9.386], [1.829, 4.728, 9.294], [4.184, 5.686, 7.795], [3.005, 8.462, 10.668], [8.884, 2.545, 8.019], [4.571, 6.675, 5.398], [6.017, 2.934, 6.161], [1.333, 4.062, 6.402], [8.17, 0.227, 10.44], [7.328, 9.015, 13.939], [7.9, 9.107, 10.286], [3.452, 9.894, 11.219], [9.097, 10.41, 7.377], [0.67, 3.862, 11.876], [2.568, 8.235, 5.417], [3.528, 2.041, 11.373], [8.727, 3.839, 7.046], [3.178, 8.33, 14.457], [7.148, 1.099, 9.553], [7.56, 3.459, 5.956], [8.89, 7.846, 10.509], [10.188, 4.301, 6.408], [10.411, 2.473, 12.072], [1.618, 2.688, 5.567], [0.97, 7.788, 8.77], [1.509, 6.274, 8.931], [1.897, 8.379, 13.528], [4.386, 8.223, 7.494], [10.241, 4.779, 12.846], [6.209, 0.022, 7.413], [9.652, 0.634, 9.787], [0.701, 8.116, 7.235], [10.209, 9.089, 5.216], [0.637, 4.289, 10.312], [3.511, 3.648, 11.492], [6.171, 10.5, 5.783], [0.667, 1.459, 7.673], [8.453, 6.371, 10.099], [4.864, 4.22, 12.152], [4.114, 7.428, 10.02], [5.818, 1.536, 5.321], [7.659, 10.104, 5.207], [1.819, 3.884, 7.923], [4.148, 8.184, 5.871], [5.887, 1.155, 8.522], [1.2, 8.951, 5.931], [4.926, 4.071, 5.768], [9.696, 1.158, 8.263], [5.078, 9.391, 5.282], [6.262, 6.478, 12.173], [6.319, 4.887, 11.808], [1.77, 10.483, 5.943], [5.759, 2.565, 7.732], [4.47, 9.394, 17.517], [4.797, 1.768, 22.284], [0.796, 8.772, 20.696], [7.265, 1.421, 17.048], [2.201, 3.949, 12.422], [0.696, 1.817, 18.529], [7.463, 7.018, 21.182], [6.23, 3.954, 16.196], [4.799, 5.267, 22.283], [3.654, 0.019, 22.706], [2.219, 7.12, 19.095], [6.096, 7.017, 22.654], [1.682, 1.189, 16.776], [0.799, 5.27, 20.696], [6.047, 8.771, 20.698], [0.604, 5.58, 17.401], [0.844, 3.518, 22.651], [8.573, 1.768, 20.893], [8.575, 5.269, 20.891], [6.162, 5.257, 18.569], [4.358, 4.499, 18.347], [7.344, 6.966, 19.135], [5.17, 6.946, 17.794], [6.053, 8.629, 18.549], [10.166, -0.064, 18.804], [2.198, 0.123, 19.044], [8.903, 3.519, 22.704], [9.582, 5.711, 18.682], [6.044, 1.77, 20.697], [3.655, 7.02, 22.705], [3.137, 5.764, 16.429], [9.877, 3.533, 18.592], [0.794, 1.768, 20.693], [10.048, 1.768, 22.28], [3.652, 3.519, 22.709], [7.093, 1.996, 14.007], [6.094, 3.518, 22.653], [10.051, 8.768, 22.284], [7.347, -0.349, 19.052], [10.048, 5.268, 22.281], [0.847, 0.02, 22.653], [8.797, 2.935, 13.552], [2.212, 3.519, 21.18], [3.325, 8.77, 20.894], [0.506, 0.299, 15.45], [6.047, 5.268, 20.696], [0.785, 7.33, 14.218], [9.966, 7.658, 18.25], [1.991, 3.401, 18.978], [8.905, 0.021, 22.708], [4.799, 8.769, 22.283], [7.462, 0.019, 21.182], [7.271, 3.621, 19.009], [1.043, 8.889, 18.642], [2.429, 5.284, 18.309], [1.847, 8.543, 16.793], [3.322, 1.77, 20.895], [3.326, 5.268, 20.894], [5.97, 1.847, 15.661], [6.095, 0.02, 22.655], [2.211, 0.018, 21.179], [3.755, 7.719, 16.33], [7.51, 4.234, 12.654], [8.574, 8.769, 20.9], [2.213, 7.019, 21.18], [4.17, 2.122, 16.346], [8.904, 7.016, 22.708], [0.846, 7.02, 22.652], [7.461, 3.519, 21.18], [9.89, 1.299, 14.244], [8.608, -0.143, 17.527], [8.398, 3.159, 17.297], [10.406, 0.564, 12.454], [7.425, 7.395, 13.153], [5.676, -0.075, 15.075], [4.262, 4.074, 16.446], [6.862, 0.272, 13.15], [9.842, 9.394, 16.138], [9.968, 6.477, 13.326], [8.167, 5.34, 17.333], [10.729, 7.435, 16.258], [9.124, 7.706, 12.136], [7.545, 5.234, 15.448], [8.848, 3.733, 15.335], [3.438, 0.613, 17.476], [9.724, 1.546, 16.971], [7.185, 8.977, 16.74], [5.551, 7.622, 15.244], [8.479, 6.527, 14.406]]}, "run_times": ["melt and quench of 2 cells with the learned potential PET-MAD, 64 runs (161 atoms): 2,047 to 5,762 s each on 4 vCPUs (AMD EPYC, Intel Xeon).", "r²SCAN relaxation, 128 runs (161 atoms): 95 to 1,109 s each on 16 vCPUs (AMD EPYC, Intel Xeon).", "HSE06 single point, 4 runs (161 atoms): 437 to 727 s each on 16 vCPUs (AMD EPYC, Intel Xeon)."]}